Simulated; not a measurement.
{"title": "Ge₂H₆(g) → GeH₃* + GeH₃*, at the two atoms of one dimer (bare Si and bare Si) on otherwise H-covered Si(001)-2×1, with one P atom in the nearest like top site that isn't bonded to the site", "sort": "dissociative adsorption", "process": "epitaxy on Si from the vapour, or its doping, pretreatment or contamination", "equation": "Ge₂H₆(g) → GeH₃* + GeH₃*", "surface": "H-covered Si(001)-2×1, with one P atom in the nearest like top site that isn't bonded to the site: rows of dimers, eight to a cell. Each dangling bond bears H, except on P and at the reacting site. The site is the two atoms of one dimer (Si and Si), which are bare. What it costs to uncover a site isn't counted. In the equation, * marks a group on the surface.", "molecules": ["digermane"], "series": [{"series": "dissociative adsorption, as a guest atom changes (reaction: Ge₂H₆(g) → GeH₃* + GeH₃*; crystal: Si; face: (001)-2×1; cover of the other sites: H; at the two atoms of one dimer (bare Si and bare Si))", "what_changes": "a guest atom", "here": "with one P atom in the nearest like top site that isn't bonded to the site"}, {"series": "dissociative adsorption, as the reaction changes (crystal: Si; face: (001)-2×1; cover of the other sites: H; a guest atom: with one P atom in the nearest like top site that isn't bonded to the site; at the two atoms of one dimer (bare Si and bare Si))", "what_changes": "the reaction", "here": "Ge₂H₆(g) → GeH₃* + GeH₃*"}], "method": {"slab": "The slab has 7 atomic layers, and was built at the bulk's r²SCAN+rVV10 lattice constants. Its lowest two layers are held, as is the underside's ending of H. The top's reconstruction and cover were chosen, and weren't tested against others. For this record DFT relaxed all but the 64 held atoms of the slab's 157 (Si₁₁₁PH₄₅), in a periodic cell of 15.37 by 15.37 Å at 90° (2.36 nm²) that is 27.5 Å high.", "dft": "Plane-wave PAW DFT in our DFT code, with a cutoff of 510 eV (around which the plane waves fade out), the single k-point (0.25, 0.25), Gaussian smearing of 0.02 eV and a dipole correction. Each gas is one molecule in a box, at the same cutoff. Structures were converged on r²SCAN+rVV10's own forces, to 0.03 eV/Å unless a doubt says otherwise, by our optimiser, in which a learned potential only chooses the next point. Each energy is then a single point with a search for lower electronic states, magnetic ones included. The values in HSE06-D3(BJ), rev-vdW-DF2, RPBE and ωB97M-V are such single points on r²SCAN+rVV10's structures, and not those methods' own minima or saddles. RPBE has no dispersion term, so can put a state that dispersion binds, as it does a large adsorbed molecule, far too high.", "search": "Paths were searched with the potential PET-MAD (PET-MAD-S 1.6, learned from r²SCAN without spin), with D3(BJ) added. From 2 choices of reacting atoms it relaxed 339 poses with the bonds half made, tried to climb from 22 of them to saddles, and drove the bonds from 30 other starts, and found 22 paths, repeats included. 3 of the lowest paths were then tried in DFT. A path, or another reaction altogether, may exist.", "zero_point_terms": "They are harmonic, from the vibrations of 14 atoms at and around the reacting bonds, with all the others held. Each is for r²SCAN+rVV10's own states, and needn't suit a method whose value is between others.", "warnings": "The optimiser's points go through the program's interface for dynamics, which can warn of a trajectory's energy whenever the search jumps to an unrelated structure. A real change of electronic state at a given structure shows against its single point, and is then listed as a doubt."}, "known_errors": ["This sort of step missed our check against measurements. Against 3 measured activation energies of hydrides' and HCl's sticking on Si(001) and Ge(001), with zero-point terms added and the lowest of our mechanisms for each, r²SCAN+rVV10 was off by 0.33 eV on average (98% of their mean size), and too low in each. On the same structures the error was 0.26 eV (77%) in HSE06-D3(BJ), 0.21 eV (62%) in rev-vdW-DF2, 0.19 eV (57%) in RPBE. An apparent activation energy of sticking is only a rough measure of the saddle's energy from the gas.", "In 94 random steps of this kind, a second search with two to four times the tries found a path more than 0.1 eV lower, or one with no barrier, in 6, where barriers averaged 1.0 eV. Six slower ones hadn't ended, and neither search can find a mechanism that wasn't among its routes.", "On our structures, mostly of non-metals, VASP's single points repeated 133 of r²SCAN+rVV10's barriers to 0.008 eV on average (1% of their mean size), and 159 reaction energies to 0.012 eV (1%). A finer k-mesh moved such values by under 0.01 eV on average (under 1%), and by 0.17 eV at most.", "Energies are electronic ones, extrapolated to no smearing, with no zero-point, thermal or entropy terms and no spin–orbit coupling. They hold for this slab and coverage, and the slab's size wasn't varied for this case."], "reacting_bonds": {"where_the_product's_search_began": "GeH₃ goes to a surface Si atom and GeH₃ to the other", "bonds_to_form": ["Ge158–Si12", "Ge159–Si11"], "bonds_to_break": ["Ge158–Ge159"]}, "outcome": "No path for this step was found, so the barrier is unknown. One search ended thus: “It reacted in another way first.” The product is the lowest that a separate search with the potential found, relaxed by DFT.", "values": [{"quantity": "barrier", "definition": "No path was found.", "eV": null}, {"quantity": "adsorption energy", "definition": "The energy of the adsorbed complex less that of the reactants apart. It's negative where the gas binds, before it reacts. Only places near the reacting sites were searched.", "eV": {"r²SCAN+rVV10": -0.55, "HSE06-D3(BJ)": -0.74, "rev-vdW-DF2": -0.55, "RPBE": 0.18}, "agreement": "The slab's 3 methods with dispersion agree on the sign, and span 0.19 eV, or 35% of r²SCAN+rVV10's value. RPBE, without dispersion, has the opposite sign to r²SCAN+rVV10.", "zero_point_term_to_add_eV": {"r²SCAN+rVV10": 0.01}}, {"quantity": "reaction energy", "definition": "The energy of the surface after the step less that of the reactants apart. It's negative where the step releases energy.", "eV": {"r²SCAN+rVV10": -2.7, "HSE06-D3(BJ)": -2.9, "rev-vdW-DF2": -2.5, "RPBE": -1.89}, "agreement": "The slab's 3 methods with dispersion agree on the sign, and span 0.40 eV, or 15% of r²SCAN+rVV10's value. RPBE, without dispersion, has the same sign as r²SCAN+rVV10.", "zero_point_term_to_add_eV": {"r²SCAN+rVV10": 0.03}}], "notes": ["HSE06-D3(BJ)'s values are less sure, since the program warned of the surface before the step (dispersion reference change)."], "states": {"about": "All of these are r²SCAN+rVV10's, unless a key names another method. An atom's number is its place in the cell, and a bonded neighbour is any atom within about 1.3 times the sum of the covalent radii, which at a saddle can be a mere contact. Energies count from the surface before the step, with any arriving gas far away. Stiff vibrations are the harmonic ones above 1300 cm⁻¹, of the atoms around the reacting bonds alone. Bader's charges are left out where their basins were doubtful, and on a slab with covalent bonds between like atoms, where their signs can mislead. Löwdin's are on another scale, and are too positive by the electrons that their orbitals miss, as their mean shows. A slab's gap and edges are those of the whole thin slab at its k-points, surface states and underside included, so they aren't the material's own. Those points omit Γ, so they can overstate even the slab's gap, and serve only to compare states. Where a molecule has no bound empty level, its LUMO is a state of its box. The dipole is the whole cell's, and is positive where its positive end is on top.", "in_order": [{"state": "the surface before the step", "is": "a minimum", "bonded_neighbours_Å": {"Si11": "Si12 2.29, Si27 2.35, Si23 2.35", "Si12": "Si11 2.29, Si24 2.37, Si28 2.37"}, "loewdin_charges_e": {"Si11": 0.2, "Si12": -0.13, "mean of all atoms": 0.04}, "gap_eV": {"r²SCAN+rVV10": 1.12, "HSE06-D3(BJ)": 1.5}, "band_edges_from_the_vacuum_eV": {"r²SCAN+rVV10": {"highest_filled": -5.17, "lowest_empty": -4.05}, "HSE06-D3(BJ)": {"highest_filled": -5.35, "lowest_empty": -3.85}}, "dipole_e_Å": 0.07}, {"state": "the arriving gas", "is": "a molecule of Ge₂H₆", "lengths_Å": {"Ge158–Ge159": 2.4}, "stiff_vibrations_per_cm": [2136, 2141, 2145, 2146, 2155, 2156], "bonded_neighbours_Å": {"Ge158": "H165 1.52, H164 1.52, H163 1.52, Ge159 2.40", "Ge159": "H161 1.52, H162 1.52, H160 1.52, Ge158 2.40"}, "loewdin_charges_e": {"Ge158": 0.28, "Ge159": 0.28, "mean of all atoms": 0.04}, "homo_lumo_gap_eV": {"r²SCAN+rVV10": 6.99, "HSE06-D3(BJ)": 7.16}}, {"state": "the adsorbed complex", "is": "a minimum off the path, the lowest that was found with the gas whole, which may lie at another site", "energy_eV": -0.55, "lengths_Å": {"Ge158–Ge159": 2.4, "H160–Si11": 1.78, "Ge159–Si11": 3.22}, "stiff_vibrations_per_cm": [1745, 2139, 2148, 2161, 2168, 2174], "bonded_neighbours_Å": {"Si11": "H160 1.78, Si23 2.37, Si12 2.37, Si27 2.37", "Ge158": "H165 1.52, H163 1.52, H164 1.52, Ge159 2.40", "Ge159": "H162 1.52, H161 1.52, H160 1.61, Ge158 2.40", "H160": "Ge159 1.61, Si11 1.78"}, "loewdin_charges_e": {"Si11": 0.23, "Ge158": 0.29, "Ge159": 0.39, "H160": -0.07, "mean of all atoms": 0.04}, "gap_eV": {"r²SCAN+rVV10": 1.35, "HSE06-D3(BJ)": 1.77}, "dipole_e_Å": 0.48, "other_bonds_since_the_reactants": "Si11–H160 formed"}, {"state": "the surface after the step", "is": "a minimum", "energy_eV": -2.7, "lengths_Å": {"Ge158–Si12": 2.37, "Ge159–Si11": 2.38, "Ge158–Ge159": 4.15}, "stiff_vibrations_per_cm": [2117, 2120, 2128, 2133, 2134, 2138], "bonded_neighbours_Å": {"Si11": "Si23 2.37, Si27 2.38, Si12 2.41, Ge159 2.38", "Si12": "Si24 2.36, Si28 2.36, Si11 2.41, Ge158 2.37", "Ge158": "H164 1.53, H163 1.53, H165 1.53, Si12 2.37", "Ge159": "H160 1.53, H161 1.53, H162 1.53, Si11 2.38"}, "loewdin_charges_e": {"Si11": 0.04, "Si12": 0.04, "Ge158": 0.24, "Ge159": 0.24, "mean of all atoms": 0.04}, "gap_eV": {"r²SCAN+rVV10": 1.94, "HSE06-D3(BJ)": 2.39}, "band_edges_from_the_vacuum_eV": {"r²SCAN+rVV10": {"highest_filled": -5.41, "lowest_empty": -3.47}, "HSE06-D3(BJ)": {"highest_filled": -5.66, "lowest_empty": -3.27}}, "dipole_e_Å": 0.13}]}, "structures": {"about": "Positions in Å of the reacting groups and the atoms that hold them, with the vacuum along +z. The slab is periodic in its plane, so two bonded atoms may be printed a cell apart. The minima and saddles are r²SCAN+rVV10's.", "the surface before the step": "Si11 8.73 7.64 14.55; Si12 10.93 7.68 15.16; Si23 7.84 5.62 13.74; Si24 11.38 5.80 13.80; Si27 7.79 9.64 13.77; Si28 11.41 9.57 13.80", "the surface after the step": "Si11 8.39 7.63 14.98; Si12 10.80 7.68 14.99; Si23 7.85 5.68 13.73; Si24 11.39 5.76 13.76; Si27 7.79 9.59 13.77; Si28 11.41 9.61 13.76; Ge158 11.66 7.72 17.20; Ge159 7.52 7.54 17.19; H160 8.32 6.55 18.03; H161 7.58 8.91 17.86; H162 6.07 7.08 17.15; H163 10.92 8.76 18.04; H164 11.52 6.36 17.87; H165 13.15 8.10 17.16"}, "run_times": ["relaxations with the learned potential PET-MAD and D3(BJ) (157 atoms): 48 s on 8 vCPUs (AMD EPYC).", "search for the step's paths with the learned potential PET-MAD and D3(BJ), 2 runs (165 atoms): 4,384 to 7,272 s each on 16 vCPUs (AMD EPYC, Intel Xeon).", "r²SCAN+rVV10 relaxation in our DFT code, with the learned potential PET-MAD choosing the steps, 10 runs (157 to 165 atoms): 48 to 207 s each on 16 vCPUs (AMD EPYC).", "r²SCAN+rVV10 single point in our DFT code, with a search for lower electronic states, 10 runs (157 to 165 atoms): 95 to 239 s each on 16 vCPUs (AMD EPYC).", "r²SCAN+rVV10 relaxation of a molecule in our DFT code, with the learned potential PET-MAD choosing the steps (8 atoms): 21 s on 8 vCPUs (AMD EPYC).", "r²SCAN+rVV10 single point of a molecule in our DFT code, with a search for lower electronic states (8 atoms): 20 s on 8 vCPUs (AMD EPYC).", "r²SCAN+rVV10 search for saddles and their ends in our DFT code, with the learned potential PET-MAD choosing the steps, 2 runs (165 atoms): 4,981 to 8,365 s each on 16 vCPUs (AMD EPYC).", "search for the lowest product with the learned potential PET-MAD and D3(BJ) (165 atoms): 243 s on 16 vCPUs (Intel Xeon).", "rev-vdW-DF2 single point of a molecule in our DFT code, with a search for lower electronic states (8 atoms): 14 s on 8 vCPUs (AMD EPYC).", "RPBE single point of a molecule in our DFT code, with a search for lower electronic states (8 atoms): 6 s on 8 vCPUs (AMD EPYC).", "HSE06-D3(BJ) single point of a molecule in our DFT code, with a search for lower electronic states (8 atoms): 18 s on 8 vCPUs (AMD EPYC).", "rev-vdW-DF2 single point in our DFT code, with a search for lower electronic states, 4 runs (157 to 165 atoms): 65 to 104 s each on 16 vCPUs (AMD EPYC).", "RPBE single point in our DFT code, with a search for lower electronic states, 4 runs (157 to 165 atoms): 48 to 91 s each on 16 vCPUs (AMD EPYC).", "HSE06-D3(BJ) single point in our DFT code, with a search for lower electronic states, 4 runs (157 to 165 atoms): 22 to 26 s each on one H200.", "r²SCAN+rVV10 force constants by finite differences in our DFT code, 4 runs (157 to 165 atoms): 476 to 1,665 s each on 16 vCPUs (AMD EPYC).", "r²SCAN+rVV10 force constants by finite differences in our DFT code (8 atoms): 106 s on 8 vCPUs (AMD EPYC).", "ωB97M-V single point in our DFT code, with a search for lower electronic states, 2 runs (165 atoms): 74 s each on one H200."]}